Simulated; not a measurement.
{"material": "amorphous Si oxynitride with 66% N", "nominal_atomic_percent": {"N": 39.64, "O": 20.42, "Si": 39.94}, "how_its_cells_were_made": "The learned potential PET-MAD-S 1.6 cooled 6 melts of about 99 atoms (starting temperature 3800 to 4400 K) at 83 to 98 K/ps, with its pressure corrected to DFT's, to 45% of their starting temperature, and then to 300 K in a few ps. VASP, in r²SCAN+rVV10 without spin, then relaxed each glass's atoms and volume at 0 K. Springs kept the hot anions from pairing. So fast a quench leaves more disorder than a real glass has, and the composition may really crystallise or unmix.", "cell": "Number 3 of 6. One cell's values scatter about the glass's.", "atoms_in_the_cell": {"N": 38, "O": 21, "Si": 39}, "structure": {"method": "A learned potential's quench, last relaxed in r²SCAN+rVV10 by our DFT code.", "cubic_cell_side_angstrom": 10.296, "positions_angstrom": {"N": [[0.66, 0.67, 3.56], [10.03, 9.92, 6.6], [1.07, 3.33, 3.22], [9.82, 7.08, 2.91], [0.42, 7.13, 7.7], [5.26, 6.64, 3.81], [3.34, 1.27, 9.3], [7.06, 8.26, 2.04], [7.9, 1.35, 8.19], [0.47, 2.01, 8.14], [0.48, 7.42, 0.12], [9.34, 10.0, 9.33], [4.29, 4.03, 9.78], [5.3, 6.71, 9.01], [7.83, 1.71, 3.48], [0.89, 5.52, 5.07], [4.7, 6.24, 1.41], [1.55, 0.1, 0.66], [2.75, 6.84, 3.82], [3.77, 6.27, 6.34], [7.23, 2.91, 5.93], [8.96, 4.56, 4.17], [1.05, 2.6, 5.54], [9.13, 4.85, 6.75], [8.76, 9.55, 3.9], [2.84, 6.42, 9.15], [9.79, 4.85, 1.52], [7.81, 6.99, 7.86], [6.62, 9.22, 8.8], [7.01, 0.58, 0.75], [1.76, 8.15, 5.68], [7.43, 3.47, 1.37], [1.37, 2.93, 0.38], [3.33, 1.65, 4.04], [9.87, 9.3, 1.63], [6.97, 4.13, 8.55], [3.96, 8.81, 8.24], [9.12, 7.39, 5.54]], "O": [[2.28, 9.12, 2.82], [3.62, 4.36, 3.14], [5.3, 2.22, 7.84], [3.55, 2.11, 1.56], [7.57, 9.45, 6.32], [6.54, 5.4, 5.73], [5.25, 0.05, 2.79], [0.62, 4.87, 9.05], [1.77, 5.52, 1.57], [2.58, 0.71, 6.84], [3.93, 9.31, 4.79], [2.84, 3.23, 7.55], [9.11, 3.22, 9.75], [5.74, 7.78, 6.42], [9.34, 1.5, 1.71], [5.69, 0.88, 5.19], [5.6, 2.85, 3.49], [4.94, 9.03, 0.6], [7.63, 5.72, 10.22], [1.51, 9.38, 8.46], [7.38, 5.77, 2.6]], "Si": [[8.37, 4.54, 2.41], [4.05, 2.81, 2.96], [6.59, 2.08, 4.58], [0.36, 3.28, 9.33], [7.66, 0.15, 9.45], [0.25, 9.25, 0.02], [8.77, 8.44, 2.59], [8.92, 9.12, 5.51], [1.76, 2.15, 7.01], [1.13, 6.43, 9.1], [5.36, 6.5, 5.49], [3.89, 5.96, 2.93], [6.09, 9.66, 1.6], [2.46, 1.56, 0.44], [0.39, 3.95, 4.71], [3.85, 7.05, 7.91], [9.56, 0.75, 7.95], [6.96, 8.38, 7.33], [7.74, 1.85, 1.72], [2.27, 6.46, 5.41], [4.16, 5.63, 10.1], [4.02, 2.83, 8.68], [2.66, 8.48, 4.24], [6.86, 2.64, 7.62], [9.78, 6.3, 4.42], [9.27, 0.78, 3.24], [4.5, 0.38, 4.21], [9.24, 6.47, 7.06], [6.89, 5.87, 8.75], [6.15, 6.77, 2.35], [5.21, 8.56, 9.39], [2.96, 10.23, 8.26], [1.0, 4.0, 1.67], [0.31, 6.4, 1.51], [7.91, 4.46, 5.72], [1.65, 1.93, 4.07], [1.06, 9.97, 2.23], [0.87, 8.68, 7.05], [7.8, 4.07, 10.08]]}}, "density": {"method": "The volume that VASP's r²SCAN+rVV10 gave after the learned potential's quench.", "known_error": "It was 4% from the measured density (root mean square) in 45 oxide glasses and dense films.", "g_per_cm3": 2.99}, "thermal_conductivity": {"method": "Calculated by the harmonic theory of Allen and Feldman, in r²SCAN+rVV10 without spin, by our plane-wave PAW DFT code. That relaxed the cell's atoms again at its volume, to 0.003 eV/Å, and found its force constants by perturbation theory, at 500 eV and Γ. They were interpolated to 4×4×4 wavevectors, with the long-ranged forces of the Born charges. A mode's diffusivity sums its couplings to the others by the heat flux, and we gave that sum's delta function a Gaussian's standard deviation of 1.8 meV, which is four spacings of the lower half of the modes. The modes have Bose–Einstein statistics, and the structure is frozen at every temperature. Anharmonicity, the long free paths of sound waves, any electrons' heat and a film's interfaces are left out.", "known_error": "It usually reads low, and it failed its check on films. For about 55 bulk oxide glasses at room temperature, it gave a median 0.8 of the measured value, and 0.65 to 1.1 for eight in ten. About a quarter of those were measured as diffusivities, which we multiplied by our own heat capacities. For 19 oxide and nitride films the median was 0.8 too, but that range was 0.5 to 1.6, and it predicted the changes between one laboratory's films no better than assuming none. In–Zn and In–Ga–Zn oxides read 0.45 to 0.75, and no oxide of Hf or Zr could be checked. Other temperatures are nearly unchecked, and the cold values can be much lower still, as Si₃N₄'s was at 100 K.", "cautions": ["Some of these results are doubtful; see the notes after them."], "at_300_k_w_per_m_k": 1.33, "along_x_y_and_z_at_300_k_w_per_m_k": [1.29, 1.36, 1.33], "by_temperature_w_per_m_k": {"100 K": 0.497, "150 K": 0.793, "200 K": 1.02, "250 K": 1.2, "300 K": 1.33, "400 K": 1.51, "500 K": 1.62, "600 K": 1.7}, "notes_on_the_results": {"cautions": ["In this cell, halving or doubling the Gaussian changes the value at 100 K by 18%."]}}, "dielectric_response": {"method": "Perturbation theory in r²SCAN+rVV10 by our DFT code, on a shifted 2×2×2 mesh, with the ions' part from the harmonic modes at Γ. One soft mode can dominate that part in a cell.", "known_error": "These weren't themselves checked against measurements. In 356 oxide cells both constants were a median 2% above those of a method in VASP, whose static constant erred by about 25% against measured oxides. That one was 1.6 to 1.8 times too high for five of nine films with much La or Zr, and only 0.4 to 0.6 of the four highest measured constants, those of Nb₂O₅, SrTa₂O₆, LaLuO₃ and a bismuth borate.", "electronic_dielectric_constant": 3.56, "static_dielectric_constant": 7.4, "mean_born_charges_e": {"N": -2.32, "O": -1.94, "Si": 3.3}}, "run_times": ["r²SCAN+rVV10 relaxation, perturbation theory with a field and Allen–Feldman sums in our DFT code (98 atoms): 320 s on 16 vCPUs (AMD EPYC)."]}